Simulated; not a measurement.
{"formula": "GaN", "space_group": "P6_3mc", "property": "Raman spectrum", "method": {"name": "harmonic modes at Γ, from force constants, Born charges and Raman tensors by perturbation theory in r²SCAN, with Placzek's formula for a powder's areas at 532 nm and 300 K, off resonance", "program": "The DFT code, with our own scripts for the modes, their symmetries and their areas", "known_error": "In our tests on 40 insulators, half of 110 measured Raman lines were met within 1.4%, and nine in ten within 7%; the line of largest area was the one that is measured strongest in 8 of 10 crystals (whose spectra we took from memory), and no efficiency was set against a measured one."}, "notes": ["Strongest means of largest area. Widths aren't calculated, and a narrow line may stand taller.", "Stability away from Γ wasn't calculated.", "The remaining notes are on the crystal's structure and ground state.", "The gap in r²SCAN is typically 20 to 30% too narrow, by our tests."], "caution": "Some of these results are doubtful; see the notes after them.", "structure": {"cell": {"a": 3.183, "c": 5.183}, "sites": [["Ga", "2b", "1/3", "2/3", 0], ["N", "2b", "1/3", "2/3", 0.3769]], "relaxed_in": "r²SCAN", "starting_structure": "a calculated one from the Materials Project"}, "values": {"lines_allowed_by_symmetry": 4, "strongest_line_cm-1": 564, "strongest_line_percent_of_area": 57, "strongest_line_efficiency_1e-9_per_cm_per_sr": 76, "total_efficiency_1e-9_per_cm_per_sr": 130, "lines": [{"frequency_cm-1": 143, "symmetry": "E2", "area_percent_of_strongest": 11, "kinetic_energy_and_motion": "Ga 88%"}, {"frequency_cm-1": 530, "symmetry": "A1", "area_percent_of_strongest": 45, "kinetic_energy_and_motion": "N 83%, Ga 17%; stretches Ga–N"}, {"frequency_cm-1": 554, "symmetry": "E1", "area_percent_of_strongest": 21, "kinetic_energy_and_motion": "N 83%, Ga 17%; stretches Ga–N"}, {"frequency_cm-1": 564, "symmetry": "E2", "area_percent_of_strongest": 100, "kinetic_energy_and_motion": "N 88%; stretches Ga–N"}], "optical_modes_by_where_symmetry_allows_them": {"Raman": "2E2", "Raman and infrared": "A1 + E1", "neither Raman nor infrared": "2B1"}, "mean_electronic_permittivity": 5.42}, "measured": ["The measured highest zone-centre phonon that isn't an LO mode is 692 cm⁻¹, a silent mode, inactive in Raman and infrared spectra, at 300 K, by inelastic x-ray scattering, on a single crystal (Ruf et al., Physical Review Letters, 2001).", "A measured frequency includes anharmonicity, which a harmonic one leaves out, and a mode that the measurement doesn't see can lie higher.", "Measured: electronic permittivity 5.35 (wurtzite, high-frequency).", "Measured: electronic permittivity 5.35.", "Measured: electronic permittivity 5.5."], "ground_state": {"method": "r²SCAN", "program": "dft", "energy_above_hull_meV_per_atom": 0, "magnetic_order": "none"}, "notes_on_the_results": {"notes": ["This crystal's measured lines, matched by symmetry and order, are as quoted by López-Apreza et al. (arXiv:0811.0380) and as quoted by Davydov et al. (PMC7911830).", "With a least direct gap of only 2.35 eV in r²SCAN, the Raman strengths are rough, and in our test a gap of 1.2 eV gave ZnO the wrong strongest line. They grow fast as a gap narrows, so any error in the gap shows in them, and a laser of 2.33 eV that is near the real gap, or above it, gives other strengths, by resonance.", "Polar modes are given at their transverse frequencies, with only the Raman area that is scattered near those. Their longitudinal and oblique waves scatter at other frequencies, up to 739 cm⁻¹, and are left out of the lines, the total and the shares."]}, "run_times": {"this_property": ["r²SCAN DFPT Γ-point phonons, permittivity and Born charges with their ground state (4 atoms, 486 k-points, 600-point k-mesh for the field's response in a reduced basis): 75 s on 4 vCPUs (Intel Xeon).", "r²SCAN DFPT Raman tensors and χ⁽²⁾ with their ground state (4 atoms, 245 k-points, 1,152-point k-mesh for the field's response in a reduced basis): 4.7 min on 16 vCPUs (Intel Xeon).", "Together these used 79 vCPU-minutes."]}}